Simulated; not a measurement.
{"property": "core-level binding energies and their shifts (XPS)", "surface": "α-cristobalite SiO₂(101) with 4.9 single silanols per nm²", "species": "What this step leaves on the surface.", "step": "Oxidant's insertion, on α-cristobalite SiO₂(101) with 4.9 single silanols per nm²: first InEt₃ binds at O–H and loses Et as C₂H₆; and in this step O₃ enters the grafted atom's bond to Et", "equation": "O–InEt₂* + O₃ → O–InEt(OOOEt)*", "notation": "A star marks what is bound to the surface. The atoms before a grafted atom count the surface's hydrogens that its ligands have taken, and it may be bonded to more. Et is ethyl.", "molecules": ["InEt₃, triethylindium", "O₃, ozone"], "structure_from": "r²SCAN+rVV10 in our DFT code relaxed it, after a search with a learned potential. In that functional the step's energy is -3.42 eV, where a negative one is downhill. That doesn't show that the step occurs, and the product may have lower forms.", "series": ["Core levels after a step on α-cristobalite SiO₂(101) with 4.9 single silanols per nm²: first MEt₃ binds at O–H and loses Et as C₂H₆; and in this step O₃ enters the grafted atom's bond to Et, changing the central atom M", "Core levels after a step on α-cristobalite SiO₂(101) with 4.9 single silanols per nm²: first InL₃ binds at O–H and loses L as HL; and in this step O₃ enters the grafted atom's bond to L, changing the ligand L"], "slab": "The slab was cut from the bulk crystal, with two sheets of tetrahedra. Its lowest layers are held at the bulk's places, and their cut bonds are capped with H. Its top was annealed with the learned potential PET-MAD-S 1.6, and r²SCAN+rVV10 then chose among several forms. Here its cell has 67 O, 32 Si, 25 H, In and 4 C in all, on 1.63 nm², which makes 0.61 of the added species per nm².", "definition": "A binding energy is the energy that takes one electron out of that atom's core shell, with the other electrons relaxed and the nuclei held, as in the main line of an X-ray photoelectron spectrum (XPS). It counts from the clean face's vacuum level, with the substrate's own lines held where they are on the clean face, as spectra are aligned in practice. A measured spectrum counts from the sample's Fermi level, and so lies several eV lower, so it's the distances between the lines here, the substrate's included, that compare with one. A shift is this line less the other, so that a positive one is a higher binding energy. Its initial-state part is the change in the depth of the shell's Kohn–Sham level without a hole, and its final-state part is the rest, which is negative where the hole is better screened. Satellites, multiplets and vibrations are left out.", "method": "Plane-wave PAW DFT in VASP 6.6.1, in r²SCAN, HSE06 and PBEsol, all on that one structure, with a cutoff of 450 eV, real-space projectors, Gaussian smearing of 0.05 eV, the Γ point, and the Coulomb kernel cut off across the vacuum. The PAW files are O, Si_GW, H, In_d and C. Each energy is the difference of two self-consistent total energies, with and without the hole (ΔSCF). The hole is spherical and has no spin, and the rest of the core is frozen. The runs have no spin. The electron leaves the slab. Our own classical correction turns the thin slab, with a hole in every cell, into a thick solid with one hole. It treats the hole as a charge in a layered dielectric (after Komsa and Pasquarello, Phys. Rev. Lett. 110, 095505, 2013), whose permittivity is the slab's own answer to a field in r²SCAN. With a hole the bands' fillings are held, with few or no empty bands, so VASP's warnings of too few bands and of their order are expected. The energy is minimised until a step gains under 3 meV, or for at most 16 steps (twice, if those still gain over 30), in PBEsol from the ground state's orbitals, and then in each other functional from the last one's. That aims at the state which grows out of the ground state, though where the hole pulls an empty level down, electrons can drift into it. Charges are Bader's, from critic2, and count the hole's own. They're only a rough guide to a shift, since a hole makes its atom's basin swell, and the border between two atoms of one element moves easily. So a species' gain of Bader electrons overstates what the hole draws from the slab, most of all where its atom is bonded to the surface. A bond here is a distance within about 0.4 Å of the sum of two covalent radii.", "scale": "The calculation gives only differences, so each functional is made to match one measured line of each element, which no shift depends on: In 3d5/2 at 443.9 eV from the Fermi level in indium (as given by the X-Ray Data Booklet), with HSE06 made to match r²SCAN on InMe3 gas instead; O 1s at 539.9 eV in H2O gas (as given by Ozaki et al., 2016); C 1s at 290.84 eV in CH4 gas (as given by Wang and Chong, 2025); Si 2p3/2 at 107.1 eV in SiH4 gas (our estimate from the 107.3 eV that Ozaki et al., 2016 give for Si 2p, which we take for the doublet's centre). ", "known_errors": "Our lab check was on OH, water and small molecules on oxides, half of them on TiO₂. r²SCAN missed 14 measured shifts between two lines of one element in one sample by 0.30 eV on average, or 11% of their mean size (HSE06 by 0.31 eV and PBEsol by 0.29 eV), and by 1.1 at most, and had the right sign in 14 of the 14 of 0.2 eV or more. It missed 4 distances between lines of unlike elements by 0.34 eV on average, or 0.16% (HSE06 by 0.26 eV and PBEsol by 0.53 eV), and by 0.5 at most. That met our own marks. It had no case like this one, with such a species on this sort of substrate, so these values' errors may be larger. The scale of In is set in a metallic crystal, and carries over to other materials less well. On such scales r²SCAN's binding energies of gases were off from measurements by -0.1 to +0.1 eV for Sn, -1.2 to -0.3 eV for Ti, -1.1 to -0.3 eV for Cr, +0.3 to +0.4 eV for Fe and +0.2 to +0.9 eV for Co (at most 0.3%), and no other element was tested. A distance between such a line and another element's has that error too, and shifts between like compounds should be surer. On the molecules by which we chose the PAW files, r²SCAN's shifts differed on average from those of all-electron PySCF, whose whole core relaxes, by 0.04 eV for In (2%; 3 molecules; 0.08 eV in the final-state part alone), 0.03 eV for O (2%; 8 molecules; 0.05 eV in the final-state part alone), 0.05 eV for C (1%; 10 molecules; 0.03 eV in the final-state part alone) and 0.18 eV for Si (7%; 6 molecules; 0.11 eV in the final-state part alone). In tests on a few insulators and semiconductors, a line moved by 0.03 eV on average and 0.16 at most with the holes twice as far apart, at the same coverage (21 holes, in PBEsol); by 0.03 eV on average and 0.10 at most with a thicker slab (9 holes, in PBEsol); by 0.01 eV on average and 0.08 at most with a finer k-mesh (15 holes, in PBEsol); by 0.03 eV on average and 0.13 at most with a cutoff of 600 eV and exact projectors (9 holes, in r²SCAN). Between our thin slabs of one compound, the distance of the substrate's own lines from each other varies by up to about 0.4 eV (0.7 in SrTiO₃). No shift of a surface species from a free molecule was checked against measurements, and such a one also has the error of the face's vacuum level. The lines are for this coverage, and include the field of the species in the other cells. In three PBEsol tests outside metals, a quarter of the coverage moved a line by 0.14 to 0.37 eV, or 14 to 27% of the species' change to the vacuum level. A line also depends on its structure: bonds 0.02 Å shorter moved one molecule's Hf 4f by 0.22 eV.", "substrate": {"about": "Its own lines are of a hole on one atom near the clean slab's middle, which is only 4 Å under its outermost atoms, moved by their initial-state shifts to the mean of that element's atoms there.", "binding_energy_eV": {"Si 2p3/2": {"r²SCAN": 108.64, "HSE06": 108.69, "PBEsol": 108.4}, "O 1s": {"r²SCAN": 537.97, "HSE06": 537.95, "PBEsol": 537.94}}, "electronic_permittivity_in_the_slab's_middle_in_r²SCAN": 2.2, "change_of_the_vacuum_level_from_the_clean_face's_in_r²SCAN_eV": -0.24}, "lines": [{"line": "In 3d5/2", "atom": "In1", "which_is": "In in C4H10InO3, bonded to O and C, and to 2 O of the surface", "atoms_like_it_with_itself": 1, "bond_lengths_ang": {"O": [2.1], "C": [2.14], "surface O": [2.06, 2.37]}, "height_over_the_clean_face's_outermost_heavy_atom_ang": 1.2, "binding_energy_eV": {"r²SCAN": 450.92, "HSE06": 450.99, "PBEsol": 450.8}, "shifts": [{"from": "free InEt3's In bonded to 3 C", "eV": {"r²SCAN": 0.79, "HSE06": 0.85, "PBEsol": 0.67}, "initial-state_part_in_r²SCAN_eV": 1.2, "final-state_part_in_r²SCAN_eV": -0.41}], "in_r²SCAN": {"bader_charge_without_and_with_the_hole_e": [1.62, 2.04], "species'_gain_of_bader_electrons_with_the_hole": 0.19, "correction_for_the_hole's_images_already_included_eV": 2.18}}, {"line": "O 1s", "atom": "O2", "which_is": "O in C4H10InO3, bonded to O and In", "atoms_like_it_with_itself": 1, "bond_lengths_ang": {"O": [1.43], "In": [2.1]}, "hydrogen_bonds": ["accepted from O, 1.69 Å from the H"], "height_over_the_clean_face's_outermost_heavy_atom_ang": 1.2, "binding_energy_eV": {"r²SCAN": 537.78, "HSE06": 537.87, "PBEsol": 537.83}, "shifts": [{"from": "the substrate's own line", "eV": {"r²SCAN": -0.2, "HSE06": -0.09, "PBEsol": -0.11}, "initial-state_part_in_r²SCAN_eV": 0.64, "final-state_part_in_r²SCAN_eV": -0.84}, {"from": "free O3's O bonded to O", "eV": {"r²SCAN": -3.97, "HSE06": -3.89, "PBEsol": -3.94}, "initial-state_part_in_r²SCAN_eV": -1.94, "final-state_part_in_r²SCAN_eV": -2.03}], "in_r²SCAN": {"bader_charge_without_and_with_the_hole_e": [-0.62, -0.34], "species'_gain_of_bader_electrons_with_the_hole": 0.14, "correction_for_the_hole's_images_already_included_eV": 2.21}}, {"line": "C 1s", "atom": "C3", "which_is": "C in C4H10InO3, bonded to 2 H, O and C", "atoms_like_it_with_itself": 1, "bond_lengths_ang": {"H": [1.09, 1.09], "O": [1.45], "C": [1.51]}, "height_over_the_clean_face's_outermost_heavy_atom_ang": 1.6, "binding_energy_eV": {"r²SCAN": 291.89, "HSE06": 291.98, "PBEsol": 291.82}, "shifts": [{"from": "free InEt3's C bonded to 2 H, C and In", "eV": {"r²SCAN": 2.63, "HSE06": 2.67, "PBEsol": 2.41}, "initial-state_part_in_r²SCAN_eV": 2.46, "final-state_part_in_r²SCAN_eV": 0.17}], "in_r²SCAN": {"bader_charge_without_and_with_the_hole_e": [0.41, -0.63], "species'_gain_of_bader_electrons_with_the_hole": 0.07, "correction_for_the_hole's_images_already_included_eV": 2.22}}, {"line": "O 1s", "atom": "O4", "which_is": "O in C4H10InO3, bonded to O and C", "atoms_like_it_with_itself": 1, "bond_lengths_ang": {"O": [1.45], "C": [1.45]}, "height_over_the_clean_face's_outermost_heavy_atom_ang": 2.4, "binding_energy_eV": {"r²SCAN": 539.34, "HSE06": 539.45, "PBEsol": 539.38}, "shifts": [{"from": "the substrate's own line", "eV": {"r²SCAN": 1.36, "HSE06": 1.5, "PBEsol": 1.44}, "initial-state_part_in_r²SCAN_eV": 2.08, "final-state_part_in_r²SCAN_eV": -0.72}, {"from": "free O3's O bonded to O", "eV": {"r²SCAN": -2.41, "HSE06": -2.3, "PBEsol": -2.39}, "initial-state_part_in_r²SCAN_eV": -0.5, "final-state_part_in_r²SCAN_eV": -1.91}], "in_r²SCAN": {"bader_charge_without_and_with_the_hole_e": [-0.61, -0.36], "species'_gain_of_bader_electrons_with_the_hole": 0.12, "correction_for_the_hole's_images_already_included_eV": 2.23}}, {"line": "O 1s", "atom": "O5", "which_is": "O in C4H10InO3, bonded to 2 O", "atoms_like_it_with_itself": 1, "bond_lengths_ang": {"O": [1.43, 1.45]}, "height_over_the_clean_face's_outermost_heavy_atom_ang": 2.4, "binding_energy_eV": {"r²SCAN": 540.3, "HSE06": 540.41, "PBEsol": 540.35}, "shifts": [{"from": "the substrate's own line", "eV": {"r²SCAN": 2.33, "HSE06": 2.46, "PBEsol": 2.41}, "initial-state_part_in_r²SCAN_eV": 2.84, "final-state_part_in_r²SCAN_eV": -0.51}, {"from": "free O3's O bonded to 2 O", "eV": {"r²SCAN": -7.0, "HSE06": -7.11, "PBEsol": -6.9}, "initial-state_part_in_r²SCAN_eV": -4.75, "final-state_part_in_r²SCAN_eV": -2.25}], "in_r²SCAN": {"bader_charge_without_and_with_the_hole_e": [-0.07, 0.02], "species'_gain_of_bader_electrons_with_the_hole": 0.13, "correction_for_the_hole's_images_already_included_eV": 2.23}}, {"line": "C 1s", "atom": "C6", "which_is": "C in C4H10InO3, bonded to 2 H, C and In", "atoms_like_it_with_itself": 1, "bond_lengths_ang": {"H": [1.09, 1.09], "C": [1.53], "In": [2.14]}, "height_over_the_clean_face's_outermost_heavy_atom_ang": 2.4, "binding_energy_eV": {"r²SCAN": 289.95, "HSE06": 290.03, "PBEsol": 290.07}, "shifts": [{"from": "free InEt3's C bonded to 2 H, C and In", "eV": {"r²SCAN": 0.69, "HSE06": 0.72, "PBEsol": 0.66}, "initial-state_part_in_r²SCAN_eV": 1.24, "final-state_part_in_r²SCAN_eV": -0.55}], "in_r²SCAN": {"bader_charge_without_and_with_the_hole_e": [-0.33, -1.15], "species'_gain_of_bader_electrons_with_the_hole": 0.13, "correction_for_the_hole's_images_already_included_eV": 2.27}}, {"line": "C 1s", "atom": "C7", "which_is": "C in C4H10InO3, bonded to 3 H and C", "atoms_like_it_with_itself": 2, "bond_lengths_ang": {"H": [1.09, 1.09, 1.09], "C": [1.53]}, "height_over_the_clean_face's_outermost_heavy_atom_ang": 1.8, "binding_energy_eV": {"r²SCAN": 290.31, "HSE06": 290.34, "PBEsol": 290.3}, "shifts": [{"from": "free InEt3's C bonded to 3 H and C", "eV": {"r²SCAN": 0.06, "HSE06": 0.07, "PBEsol": 0.02}, "initial-state_part_in_r²SCAN_eV": 0.66, "final-state_part_in_r²SCAN_eV": -0.6}], "in_r²SCAN": {"bader_charge_without_and_with_the_hole_e": [0.05, -1.09], "species'_gain_of_bader_electrons_with_the_hole": 0.08, "correction_for_the_hole's_images_already_included_eV": 2.24}}, {"line": "O 1s", "atom": "O8", "which_is": "surface O bonded to H and Si, and to In of the species", "atoms_like_it_with_itself": 1, "bond_lengths_ang": {"H": [0.97], "Si": [1.66], "species In": [2.37]}, "height_over_the_clean_face's_outermost_heavy_atom_ang": 0.0, "binding_energy_eV": {"r²SCAN": 539.28, "HSE06": 539.29, "PBEsol": 539.17}, "shifts": [{"from": "the substrate's own line", "eV": {"r²SCAN": 1.31, "HSE06": 1.34, "PBEsol": 1.23}, "initial-state_part_in_r²SCAN_eV": 1.16, "final-state_part_in_r²SCAN_eV": 0.15}], "in_r²SCAN": {"bader_charge_without_and_with_the_hole_e": [-1.46, null], "correction_for_the_hole's_images_already_included_eV": 2.06}}, {"line": "O 1s", "atom": "O9", "which_is": "surface O bonded to Si, and to In of the species", "atoms_like_it_with_itself": 1, "bond_lengths_ang": {"Si": [1.6], "species In": [2.06]}, "hydrogen_bonds": ["accepted from O, 2.16 Å from the H"], "height_over_the_clean_face's_outermost_heavy_atom_ang": -0.4, "binding_energy_eV": {"r²SCAN": 536.46, "HSE06": 536.44, "PBEsol": 536.51}, "shifts": [{"from": "the substrate's own line", "eV": {"r²SCAN": -1.51, "HSE06": -1.52, "PBEsol": -1.43}, "initial-state_part_in_r²SCAN_eV": -0.78, "final-state_part_in_r²SCAN_eV": -0.73}], "in_r²SCAN": {"bader_charge_without_and_with_the_hole_e": [-1.5, -0.86], "correction_for_the_hole's_images_already_included_eV": 2.05}}], "agreement_of_the_functionals": {"shifts_whose_sign_they_agree_on": 10, "shifts_whose_sign_they_disagree_on": 0, "other_shifts_within_0.1_eV_of_zero_in_one_or_more": 2, "their_mean_span": "0.13 eV, or 6% of the shifts' mean size"}, "clean_face's_top_atoms'_binding_energies_in_r²SCAN_eV": ["O bonded to H and Si, 0.3 Å deep: 538.52", "O bonded to 2 Si, 1.3 Å deep: 538.13", "O bonded to 2 Si, 1.9 Å deep: 538.04", "O bonded to 2 Si, 2.9 Å deep: 537.98"], "structure": {"about": "In Å, with z along the outward normal. The atoms with lines are numbered, and the rest of the species and the slab's nearest atoms follow.", "cell_ang": [[12.857, 0.0, 0.0], [-2.052, 12.692, 0.0], [0.0, 0.0, 22.0]], "atoms": ["In1 0.00 0.00 0.00", "O2 0.60 -2.01 0.03", "C3 -2.30 -2.51 0.38", "O4 -1.36 -1.75 1.18", "O5 -0.09 -2.46 1.20", "C6 0.19 1.75 1.23", "C7 1.20 2.75 0.66", "O8 2.04 0.14 -1.20", "O9 -1.33 0.13 -1.57", "C -3.58 -1.72 0.36", "H -4.33 -2.26 -0.20", "H -3.43 -0.75 -0.12", "H -3.96 -1.56 1.37", "H -1.88 -2.64 -0.61", "H -2.42 -3.48 0.86", "H 2.20 2.33 0.60", "H 0.92 3.09 -0.34", "H 1.25 3.64 1.29", "H -0.81 2.18 1.29", "H 0.47 1.42 2.23", "H 2.49 -0.72 -1.10", "Si -1.52 -0.65 -2.95", "Si 2.31 0.91 -2.65", "H 1.65 -2.96 -0.90", "H -1.65 2.25 -1.31", "O -1.86 -4.40 -2.50", "O 0.95 1.73 -2.94", "O -0.97 0.31 -4.16", "O 2.39 -3.11 -1.53", "O 2.52 -0.24 -3.76", "O 3.56 1.91 -2.53", "O -0.70 -2.06 -3.02", "O -3.05 -1.08 -3.27", "O -6.90 -2.84 -1.06", "O -5.56 -1.18 -2.51", "O -1.78 3.21 -1.24", "O -0.20 5.03 -2.50", "Si -0.83 -3.61 -3.45", "Si -0.20 1.73 -4.10", "Si -6.81 -2.21 -2.55", "Si -1.46 4.03 -2.62", "O -3.43 -6.13 -1.16", "O -8.17 -1.40 -2.92", "Si -4.51 -0.44 -3.48"]}, "run_times": ["the ground state of a slab in VASP, in PBEsol and then r²SCAN and then HSE06, with its answer to a field (129 atoms): 1,573 s on 16 vCPUs (AMD EPYC).", "a core hole of a slab in VASP, in PBEsol and then r²SCAN and then HSE06, 9 runs (129 atoms): 562 to 1,271 s each on 16 vCPUs (AMD EPYC, Intel Xeon)."]}